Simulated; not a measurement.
{"material": "amorphous B₅₃Si₄₇ oxynitride with 45% N", "nominal_atomic_percent": {"B": 21.93, "N": 26.38, "O": 32.24, "Si": 19.45}, "how_its_cells_were_made": "The learned potential PET-MAD-S 1.6 cooled 6 melts of about 100 atoms (starting temperature 3700 to 4200 K) at 100 to 120 K/ps, with its pressure corrected to DFT's, to 45% of their starting temperature, and then to 300 K in a few ps. VASP, in r²SCAN+rVV10 without spin, then relaxed each glass's atoms and volume at 0 K. Springs kept the hot anions from pairing. So fast a quench leaves more disorder than a real glass has, and the composition may really crystallise or unmix.", "caution": "Some of these results are doubtful; see the notes after them.", "cell": "Number 5 of 6. One cell's values scatter about the glass's.", "atoms_in_the_cell": {"B": 22, "N": 26, "O": 32, "Si": 19}, "structure": {"method": "A learned potential's quench, last relaxed in r²SCAN+rVV10 by our DFT code.", "cubic_cell_side_angstrom": 10.668, "positions_angstrom": {"B": [[5.35, 3.35, 6.03], [5.93, 4.76, 8.08], [2.02, 4.12, 8.43], [8.44, 6.64, 9.8], [2.5, 5.68, 4.4], [4.67, 1.59, 4.63], [1.85, 9.09, 3.67], [0.78, 8.21, 0.37], [1.14, 10.38, 9.59], [3.02, 10.65, 7.74], [7.97, 0.87, 10.21], [6.58, 4.66, 5.75], [9.14, 2.38, 4.16], [6.31, 0.6, 2.96], [10.65, 8.8, 2.58], [5.09, 10.12, 1.02], [7.0, 2.02, 4.88], [9.67, 10.56, 8.68], [0.9, 0.27, 2.4], [7.38, 0.48, 7.8], [6.29, 8.15, 4.13], [4.82, 6.22, 3.28]], "N": [[4.99, 10.03, 10.41], [2.02, 10.04, 2.55], [3.73, 6.2, 4.37], [4.23, 9.81, 7.64], [1.18, 5.57, 4.52], [0.1, 0.7, 9.22], [8.29, 0.24, 8.92], [9.57, 6.29, 4.46], [4.33, 2.44, 5.76], [0.63, 8.4, 3.89], [6.6, 3.35, 5.26], [5.31, 7.54, 3.25], [10.3, 10.22, 2.47], [4.05, 7.6, 9.7], [3.11, 9.1, 4.34], [3.56, 1.23, 3.77], [10.27, 4.44, 2.27], [5.47, 4.61, 6.74], [10.03, 3.0, 0.3], [5.97, 1.15, 4.35], [9.25, 1.96, 2.81], [1.18, 1.73, 2.32], [7.25, 2.12, 10.17], [2.44, 10.23, 9.03], [5.57, 8.53, 5.38], [5.11, 10.31, 2.37]], "O": [[3.3, 5.44, 0.64], [2.46, 3.7, 7.2], [2.47, 0.96, 6.93], [6.46, 1.73, 2.04], [9.34, 2.89, 8.44], [7.12, 6.98, 10.04], [8.32, 1.66, 4.99], [3.01, 3.68, 2.59], [7.02, 1.78, 7.57], [9.12, 5.76, 10.63], [6.92, 10.19, 6.98], [9.22, 7.17, 8.79], [1.25, 3.26, 9.16], [7.17, 4.29, 8.47], [8.45, 7.79, 6.4], [2.38, 5.37, 8.87], [0.09, 7.92, 1.55], [6.02, 7.91, 7.93], [7.08, 5.81, 5.27], [10.02, 9.49, 7.87], [1.51, 7.22, 10.47], [5.06, 3.41, 0.68], [1.83, 2.76, 4.87], [7.62, 8.01, 3.97], [5.27, 5.51, 8.99], [0.3, 7.44, 6.56], [0.68, 9.46, 10.53], [7.62, 4.08, 1.27], [5.12, 5.17, 2.52], [7.51, 10.47, 3.0], [9.77, 3.52, 4.68], [8.51, 0.31, 0.65]], "Si": [[5.66, 7.06, 9.25], [2.84, 6.39, 10.05], [4.22, 7.9, 4.56], [3.6, 10.36, 3.16], [0.31, 7.09, 4.95], [10.55, 2.42, 9.44], [10.29, 4.85, 3.91], [3.92, 9.33, 9.34], [9.66, 7.97, 7.46], [8.16, 6.95, 5.06], [10.5, 2.72, 1.91], [2.7, 2.43, 6.24], [2.39, 2.36, 3.36], [6.59, 2.84, 0.92], [5.67, 9.17, 6.95], [4.09, 4.37, 1.54], [9.17, 4.45, 0.88], [7.73, 2.79, 8.66], [8.8, 0.38, 2.26]]}}, "density": {"method": "The volume that VASP's r²SCAN+rVV10 gave after the learned potential's quench.", "known_error": "It was 4% from the measured density (root mean square) in 45 oxide glasses and dense films.", "g_per_cm3": 2.25}, "thermal_conductivity": {"method": "Calculated by the harmonic theory of Allen and Feldman, in r²SCAN+rVV10 without spin, by our plane-wave PAW DFT code. That relaxed the cell's atoms again at its volume, to 0.003 eV/Å, and found its force constants by perturbation theory, at 500 eV and Γ. They were interpolated to 4×4×4 wavevectors, with the long-ranged forces of the Born charges. A mode's diffusivity sums its couplings to the others by the heat flux, and we gave that sum's delta function a Gaussian's standard deviation of 2 meV, which is four spacings of the lower half of the modes. The modes have Bose–Einstein statistics, and the structure is frozen at every temperature. Anharmonicity, the long free paths of sound waves, any electrons' heat and a film's interfaces are left out.", "known_error": "It usually reads low, and it failed its check on films. For about 55 bulk oxide glasses at room temperature, it gave a median 0.8 of the measured value, and 0.65 to 1.1 for eight in ten. About a quarter of those were measured as diffusivities, which we multiplied by our own heat capacities. For 19 oxide and nitride films the median was 0.8 too, but that range was 0.5 to 1.6, and it predicted the changes between one laboratory's films no better than assuming none. In–Zn and In–Ga–Zn oxides read 0.45 to 0.75, and no oxide of Hf or Zr could be checked. Other temperatures are nearly unchecked, and the cold values can be much lower still, as Si₃N₄'s was at 100 K.", "at_300_k_w_per_m_k": 0.921, "along_x_y_and_z_at_300_k_w_per_m_k": [0.895, 1.08, 0.793], "by_temperature_w_per_m_k": {"100 K": 0.394, "150 K": 0.581, "200 K": 0.724, "250 K": 0.835, "300 K": 0.921, "400 K": 1.05, "500 K": 1.13, "600 K": 1.18}}, "dielectric_response": {"method": "Perturbation theory in r²SCAN+rVV10 by our DFT code, on a shifted 2×2×2 mesh, with the ions' part from the harmonic modes at Γ. One soft mode can dominate that part in a cell.", "known_error": "These weren't themselves checked against measurements. In 356 oxide cells both constants were a median 2% above those of a method in VASP, whose static constant erred by about 25% against measured oxides. That one was 1.6 to 1.8 times too high for five of nine films with much La or Zr, and only 0.4 to 0.6 of the four highest measured constants, those of Nb₂O₅, SrTa₂O₆, LaLuO₃ and a bismuth borate.", "electronic_dielectric_constant": 2.76, "static_dielectric_constant": 4.79, "mean_born_charges_e": {"B": 2.11, "N": -2.0, "O": -1.76, "Si": 3.26}}, "notes_on_the_results": {"caution": ["In this cell, as last relaxed in r²SCAN+rVV10 by our DFT code, boron has only two neighbours within 2 Å at 2 of 22 sites. The learned potential's fast quench often leaves such atoms, which a real glass needn't have. In r²SCAN+rVV10, cells with them typically have a harmonic mode at 1,800 to 2,100 cm⁻¹, which cells without them lack."]}, "run_times": ["r²SCAN+rVV10 relaxation, perturbation theory with a field and Allen–Feldman sums in our DFT code (99 atoms): 355 s on 16 vCPUs (AMD EPYC)."]}